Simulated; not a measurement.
{"formula": "La2Sn5Ge", "space_group": "I4mm", "property": "orbital make-up of the electronic states", "method": {"name": "r²SCAN, with Löwdin's projections of the states", "program": "our DFT code", "known_error": "In our tests on 61 crystals, our DFT code and VASP agreed within 0.05 eV on a centre and 1 point on a share nine times in ten, but another choice of orbitals often changes a share by 10 to 60% of itself, and typically moves a centre by 0.1 eV, or by 0.3 for an early metal's d and 0.7 for a metal's p."}, "notes": ["Our DFT code projects the states on free atoms' orbitals, made orthogonal by Löwdin's method, and our own script averages over energy, so counts and shares are approximate.", "A shell's centre is the mean energy of the middle 80% of its filled states, over all its element's atoms, and its marks are the means around their 10% and 90% points. Its count includes its share of the bonds, so a formally empty shell has one too.", "Energies are from the Fermi level, and states are counted down to −12 eV, or −17 for La 5d, Sn 5s, Sn 5p, Ge 4s and Ge 4p. A shell may have gaps between its marks, so its centre is a mean and needn't be a level. Weight in a distant band can pull a mark far out, and the centre too.", "Densities of states are of both spins, and are converged to about 5%, except beside narrow peaks and in dips. Those at the Fermi level are averaged over about 0.1 eV, so beside a steep edge they take in its tail.", "The rest of the states lies in shells that aren't named, such as most elements' outer s, or in no orbital, as between the atoms. Most metals' empty p shells aren't projected on, so their neighbours' counts and shares take in part of that weight.", "The d shell of La is wide enough to take in part of the neighbours' states, so its weight in the filled states and at the Fermi level can be too high.", "The f shell of La is empty in the free atom, so its count is mixed in from other states, and its weight in the filled states and at the Fermi level depends much on the projection.", "These states are calculated without spin–orbit coupling, which would split Sn 5p.", "The remaining notes are on the crystal's structure and ground state.", "r²SCAN puts grey tin, the reference for Sn, about 0.1 eV per atom too far below white tin, the metal (against the real difference in Mehl et al., arXiv:2010.07168). So a metal's formation energy can be about 0.1 eV too high for each Sn atom, as our fit to measured intermetallics also finds, with a wide scatter. That changes its energy above the hull only where elemental Sn is a competing phase."], "values": {"filled_shells": {"La 5d": {"electrons_per_atom": 2.3, "centre_eV": -2.93, "lower_mark_eV": -7.6, "upper_mark_eV": -0.6}, "La 4f": {"electrons_per_atom": 0.2, "centre_eV": -1.24, "lower_mark_eV": -4.5, "upper_mark_eV": -0.1}, "Sn 5s": {"electrons_per_atom": 1.5, "centre_eV": -7.02, "lower_mark_eV": -9.6, "upper_mark_eV": -2.7}, "Sn 5p": {"electrons_per_atom": 2.4, "centre_eV": -2.83, "lower_mark_eV": -7.3, "upper_mark_eV": -0.7}, "Ge 4s": {"electrons_per_atom": 1.6, "centre_eV": -8.08, "lower_mark_eV": -10.3, "upper_mark_eV": -3.7}, "Ge 4p": {"electrons_per_atom": 2.5, "centre_eV": -2.66, "lower_mark_eV": -6.7, "upper_mark_eV": -0.7}}, "states_at_the_fermi_level_per_eV_per_atom": 0.41, "mean_states_per_eV_per_atom_in_ranges_from_the_fermi_level": {"−1.5 to 0 eV": 0.45, "−0.3 to 0 eV": 0.49, "0 to 0.3 eV": 0.53, "0 to 1.5 eV": 0.61}, "shares_at_the_fermi_level_percent": {"Sn 5p": 49, "La 5d": 19, "La 4f": 11, "Ge 4p": 10, "Sn 5s": 7, "Ge 4s": 1, "the rest": 4}, "states_at_the_fermi_level_per_eV_per_atom_of_its_element": {"La 5d": 0.31, "La 4f": 0.18, "Sn 5s": 0.045, "Sn 5p": 0.32, "Ge 4s": 0.032, "Ge 4p": 0.31}}, "structure": {"cell": {"a": 6.66, "c": 9.773}, "sites": [["La", "4b", 0, 0.5, 0], ["Sn", "2a", 0, 0, -0.0026], ["Sn", "8c", 0.2409, 0.2409, 0.7502], ["Ge", "2a", 0, 0, 0.5441]], "relaxed_in": "r²SCAN", "starting_structure": "a calculated one from the Alexandria database"}, "ground_state": {"method": "r²SCAN", "program": "our DFT code", "energy_above_hull_meV_per_atom": 39, "magnetic_order": "none"}, "notes_on_the_results": {"notes": ["Within 1.5 eV of the Fermi level the density of states, per eV and atom and averaged over about 0.1 eV, is highest (0.71) at +0.60 eV. Within 1.5 eV of the Fermi level it is lowest (0.23) at −0.60 eV."]}, "run_times": {"this_property": ["Our DFT code, r²SCAN single point with density of states (8 atoms, 7×7×7 k-mesh, 14×14×14 k-mesh for the density of states): 39 s on 16 vCPUs (AMD EPYC)."]}}